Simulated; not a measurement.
{"step": "SiH2N(C(CH3)(NCH3))(CH3)* → Me-amd* + SiH2*", "abbreviations": {"Me-amd": "N,N'-dimethylacetamidinate, C4H9N2"}, "face": "MnP-type RhSi(011)", "about": "Part of a network of reactions for the thermal atomic layer deposition of RhSi on itself. The slab was cut from the crystal at rev-vdW-DF2's lattice (a = 5.570, b = 3.107, c = 6.393 Å), and is 7.0 Å thick, with its lowest 50% of atoms held and Si outermost. In rev-vdW-DF2 it had the lowest surface energy of 38 endings of 9 low-index faces that aren't polar, each in its smallest cell, at chemical potentials midway between those of the film's equilibria with its two neighbouring solids. In rev-vdW-DF2's tests of this slab with Cl, CO and an adatom, a finer k-mesh than the energies' moved an energy of adsorption by up to 0.02 eV (1.2%), and more held layers by 0.05 eV (3.8%), where the percentages are of those energies' mean size. The film is taken to be this form of the crystal, though it may grow in another, or be amorphous.", "method": "Plane-wave PAW DFT in our DFT code. rev-vdW-DF2 made the structures and vibrations, from starts that learned potentials proposed, and r²SCAN+rVV10, optB88-vdW and RPBE are single points on those structures. optB88-vdW is close kin to rev-vdW-DF2, so their agreement shows little, and RPBE has no dispersion, so it binds large fragments too weakly. A star marks what is adsorbed. Each fragment is alone in its cell on a clean face, where a film that grows is crowded and rough. Energies are electronic, with no zero-point energy unless they say so. The slab is Rh48Si48, with its lowest 48 atoms held, in a cell of 1.58 nm² by 25 Å, with a dipole correction. Its k-mesh is 2×2 shifted for structures and 2×2 shifted for energies, which are extrapolated from a Gaussian smearing of 0.2 eV. Each energy had a search for lower electronic states. rev-vdW-DF2's also tested for a magnet, and the other methods have spin only where it found one. Wavenumbers are with the slab held still, so by the reduced mass the stretch of a bond to one of its atoms is too low, by up to about half where that atom is much the lighter. Reactants and products are each at their lowest found, and apart, from runs that aren't among those timed here. Atoms count as bonded within 1.22 times the sum of their covalent radii plus 0.1 Å, and hollows of different stacking aren't told apart.", "search": "The learned potential PET-MAD began 18 scans and 40 guesses with the bonds half made, and refined the lowest, which it also tried at 24 other places. Another learned potential climbed from 32 copies of the lowest tops. DFT tried 4 of the lowest paths, and a lower one may exist. Moves between sites and conformers are taken to be faster than the step. One calculator jumped between all these structures, which is the likely cause of any warning on its trajectory's energy.", "known_errors": ["Against 15 barriers of small molecules on Ru, Rh, Ir and NiAl, derived from measurements (three are those of functionals that match molecular beams, one of them RPBE), the mean absolute error was 0.41 eV (46% of the mean size) in rev-vdW-DF2, 0.50 (55%) in r²SCAN+rVV10, 0.35 (39%) in optB88-vdW and 0.16 (18%) in RPBE. On average rev-vdW-DF2 put the 7 from the gas 0.56 eV (77%) too low, the 5 splittings on the surface 0.29 eV (31%) too low and the 3 recombinations 0.28 eV (22%) too high. In rev-vdW-DF2, 29 differences between them of over 0.2 eV (0.87 on average) were 58% off, and 86% had the right sign. So rev-vdW-DF2 missed our pass mark (0.2 eV and 25%, with differences under 50% off and 85% right in sign). RPBE met it. Trends between faces are barely tested. No measured case had a halogen, a precursor or a large ligand, or was on Mo or a silicide.", "A random 162 steps were searched again on PET-MAD alone, about three times as hard and from another seed. In rev-vdW-DF2 its top was over 0.1 eV lower (about 14% of a typical barrier) in 24, and that much higher in 11. Only 10 of the lower ones were converged saddles that lead to the products, and those were at most 0.5 eV lower.", "As a test of the program alone, VASP made r²SCAN+rVV10 single points on the same structures for 1099 steps of smaller fragments without spin. Its barriers differed from our DFT code's by a mean 0.004 eV (0.6% of their mean size), and by at most 0.03."], "outcome": "The top is a saddle that was converged on DFT's forces, with a negative curvature along its mode. DFT relaxations from its two sides gave the structures before and after it. Those could stop at 0.05 eV/Å, so either may be a shelf and no true minimum.", "top_above_the_reactants_eV": {"rev-vdW-DF2": 0.52, "r²SCAN+rVV10": 0.65, "optB88-vdW": 0.44, "RPBE": 0.68, "range": "0.24 eV, 42% of their mean size (0.21 eV without RPBE)"}, "reaction_energy_eV": {"rev-vdW-DF2": 0.17, "r²SCAN+rVV10": 0.25, "optB88-vdW": 0.06, "RPBE": 0.1, "range": "0.19 eV, 131% of their mean size (0.19 eV without RPBE)", "signs": "agree"}, "rates": {"about": "By transition-state theory, at kT/h over the highest in free energy of the top and the two sides, with no tunnelling, diffusion or count of equivalent paths. Where two fragments meet, a constant is per site, and is to be multiplied by both coverages. The adsorbate's atoms vibrate harmonically on a rigid slab, with imaginary modes and those under 50 cm⁻¹ raised to that, which understates the entropy of what is loosely bound.", "°C": [200, 300, 400], "forward": {"rev-vdW-DF2_zero_point_change_to_the_top_eV": 0.0, "rev-vdW-DF2_prefactor_over_the_top_at_300_°C_per_s": "2.5e+12", "log10_rate_constant_per_s": {"rev-vdW-DF2": [6.9, 7.8, 8.5], "r²SCAN+rVV10": [5.5, 6.7, 7.6], "optB88-vdW": [7.6, 8.5, 9.1], "RPBE": [5.1, 6.4, 7.3], "range": [2.5, 2.1, 1.8], "range_without_RPBE": [2.1, 1.8, 1.5]}}, "backward": {"rev-vdW-DF2_zero_point_change_to_the_top_eV": 0.01, "rev-vdW-DF2_prefactor_over_the_top_at_300_°C_per_s": "1.2e+12", "log10_rate_constant_per_s": {"rev-vdW-DF2": [8.3, 8.9, 9.4], "r²SCAN+rVV10": [7.8, 8.5, 9.0], "optB88-vdW": [7.9, 8.6, 9.1], "RPBE": [5.8, 6.9, 7.7], "range": [2.5, 2.0, 1.7], "range_without_RPBE": [0.5, 0.4, 0.4]}}}, "in_rev-vdW-DF2": {"apart": {"SiH2N(C(CH3)(NCH3))(CH3)*": "N to 1 Si; Si to 2 Rh and 2 Si; H to 1 Rh", "Me-amd*": "N to 1 Si (×2)", "SiH2*": "Si to 2 Rh"}, "along_the_path": {"before": {"eV_against_the_top_on_the_structures_mesh": -0.46, "parting_N11–Si16_Å": 1.87, "bonded": "N to 1 Si; Si to 2 Rh"}, "top": {"eV_against_the_top_on_the_structures_mesh": 0.0, "parting_N11–Si16_Å": 2.25, "bonded": "N to 1 Si (×2); Si to 2 Rh"}, "after": {"eV_against_the_top_on_the_structures_mesh": -0.32, "parting_N11–Si16_Å": 3.29, "bonded": "N to 1 Si (×2); Si to 2 Rh"}}, "at_the_top": {"bonds_to_the_slab_Å": {"N5–Si(s)": [1.9], "N11–Si(s)": [2.02], "Si16–Rh(s)": [2.35, 2.49]}, "own_bonds_Å": {"C1–N5": 1.48, "N5–C6": 1.33, "C6–C7": 1.5, "C6–N11": 1.39, "N11–C12": 1.48, "N11–Si16": 2.25, "Si16–H17": 1.5, "Si16–H18": 1.5}, "bader_charge_e": -0.22, "bader_charges_e": {"C1": 0.3, "N5": -1.34, "C6": 0.93, "C7": 0.02, "N11": -1.31, "C12": 0.29, "Si16": 1.87}, "work_function_eV": {"clean": 4.84, "with_it": 3.65}, "d_band_centre_of_the_bonded_atoms_when_clean_eV": -2.06, "largest_move_of_a_slab_atom_Å": 0.22, "wavenumbers_cm-1": "131i 52 66 85 101 121 186 221 243 247 273 303 317 359 374 457 461 502 563 591 644 747 803 898 936 997 1013 1083 1092 1098 1112 1141 1269 1351 1367 1403 1408 1420 1437 1440 1448 1466 1477 2064 2095 2927 2935 2945 2992 3006 3013 3019 3037 3073", "structure_Å": "C1 0.00 0.00 2.69; H2 -1.05 0.34 2.78; H3 0.46 -0.08 3.69; H4 0.54 0.76 2.11; N5 0.09 -1.28 1.96; C6 -0.28 -2.39 2.58; C7 -0.91 -2.29 3.94; H8 -0.15 -2.36 4.74; H9 -1.43 -1.33 4.06; H10 -1.64 -3.09 4.10; N11 -0.12 -3.67 2.03; C12 -0.44 -4.81 2.93; H13 0.10 -4.74 3.89; H14 -0.13 -5.72 2.42; H15 -1.53 -4.88 3.11; Si16 1.99 -3.83 1.26; H17 2.58 -2.83 2.22; H18 1.98 -5.14 2.00; Si(s) 0.56 -1.01 0.14; Si(s) -0.72 -4.13 0.16; Rh(s) 1.26 -3.10 -0.85; Rh(s) 3.27 -5.03 -0.50"}}, "run_times": ["a search for a fragment's poses with the learned potential PET-MAD (114 atoms): 841 s on 16 vCPUs (AMD EPYC).", "a search for a step's saddles with the learned potential PET-MAD (114 atoms): 639 s on 16 vCPUs (AMD EPYC).", "rev-vdW-DF2 search for a saddle and its ends in our DFT code, with the learned potential PET-MAD choosing the steps, 2 runs (114 atoms): 936 to 2,949 s each on 16 vCPUs (Intel Xeon).", "rev-vdW-DF2 relaxation of a slab in our DFT code (96 atoms): 34 s on 16 vCPUs (AMD EPYC).", "rev-vdW-DF2 single point on a slab in our DFT code, with a search for lower electronic states, 3 runs (96 to 114 atoms): 30 to 974 s each on 16 vCPUs (AMD EPYC, Intel Xeon).", "r²SCAN+rVV10 single point on a slab in our DFT code, with a search for lower electronic states, 2 runs (96 to 114 atoms): 138 to 156 s each on 16 vCPUs (AMD EPYC).", "optB88-vdW single point on a slab in our DFT code, with a search for lower electronic states, 2 runs (96 to 114 atoms): 26 to 38 s each on 16 vCPUs (AMD EPYC).", "RPBE single point on a slab in our DFT code, with a search for lower electronic states, 2 runs (96 to 114 atoms): 19 to 35 s each on 16 vCPUs (AMD EPYC).", "searches for saddles and their ends with a learned potential, and not DFT (114 atoms): 23 s on one shared H100.", "rev-vdW-DF2 force constants of an adsorbate by finite differences in our DFT code, 3 runs (114 atoms): 654 to 2,174 s each on 16 vCPUs (AMD EPYC, Intel Xeon)."]}